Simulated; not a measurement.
{"formula": "CaNi2Sb", "space_group": "R-3m", "property": "electric field gradients and quadrupole couplings", "method": {"name": "r²SCAN", "program": "our DFT code", "known_error": "In our tests on 74 crystals, 83 quadrupole couplings of various elements lay typically 10% from the measured ones, and within 25% four times in five, though small ones can be far off."}, "notes": ["The gradients are for atoms at rest. Vzz is the tensor's principal value of largest size. A coupling is the size of eQVzz/h, for the isotope's tabulated quadrupole moment Q (Stone, IAEA, INDC(NDS)-0833, 2021).", "Spin–orbit coupling is left out, which can move the gradients at and beside Sb. In our tests it moved some heavy elements' by next to nothing, and Bi's in Bi₂Se₃ by over half.", "The gradient at Ni is less sure than the known error says. In our repeats of gradients over 0.3 × 10²¹ V/m² that passed our other checks, our DFT code's and VASP's sizes differed by over a quarter at 17 of 48 sites of Ni and 12 of 44 of Ir, against 4% of all others."], "caution": "Some of these results are doubtful; see the notes after them.", "values": {"sites": {"Ca": {"Vzz_1e21_V_per_m2": -3.14, "asymmetry": 0.0, "isotope": "43Ca", "quadrupole_coupling_size_MHz": 3.1, "highest_NQR_line_MHz": 0.664}, "Ni": {"Vzz_1e21_V_per_m2": 2.84, "asymmetry": 0.0, "isotope": "61Ni", "quadrupole_coupling_size_MHz": 11.1, "highest_NQR_line_MHz": 5.57}, "Sb": {"Vzz_1e21_V_per_m2": 13.0, "asymmetry": 0.0, "Vzz_axis": "along c", "isotope": "121Sb", "quadrupole_coupling_size_MHz": 171, "highest_NQR_line_MHz": 51.3}}}, "structure": {"cell": {"a": 4.288, "c": 14.661}, "sites": [["Ca", "3a", 0, 0, 0], ["Ni", "6c", 0, 0, 0.1915], ["Sb", "3b", 0, 0, 0.5]], "relaxed_in": "r²SCAN", "starting_structure": "a calculated one from the Alexandria database"}, "ground_state": {"method": "r²SCAN", "program": "our DFT code", "energy_above_hull_meV_per_atom": 137, "magnetic_order": "none"}, "notes_on_the_results": {"notes": ["By Löwdin's projections, Sb's p orbital along the axis of Vzz holds 1.37 electrons, and the two across it 1.30 each on average. These counts move charge from anions to cations, so they compare only between sites with like neighbours, and to about 0.03 electron. In our tests an imbalance of under 0.2 electron followed the gradient poorly.", "At Ca and Ni, a coarser mesh of k-points may change the gradient by up to a quarter, or by 0.04 × 10²¹ V/m² where it is small."]}, "run_times": {"this_property": ["Our DFT code, r²SCAN single point with electric field gradients (4 atoms, 16,000 k-points): 41 s on 16 vCPUs (Intel Xeon).", "Our DFT code, r²SCAN single point with electric field gradients (4 atoms, 5,600 k-points): 49 s on 4 vCPUs (Intel Xeon).", "Our DFT code, r²SCAN single point (4 atoms, 3,125 k-points): 50 s on 4 vCPUs (Intel Xeon).", "Together these used 18 vCPU-minutes."]}}